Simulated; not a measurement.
{"material": "GaS on phosphorene", "family": "stacked monolayers of unlike semiconductors", "design": {"first": "phosphorene", "second": "GaS"}, "what": "The band offsets of one monolayer on another. The barrier for an electron is the second sheet's conduction edge less the first's, and for a hole the first's valence edge less the second's. Where a sheet's two faces are of different elements, the one named last faces the other sheet. A polar sheet's free structure may be given either way up. No sheet's stability was tested. Structures are Cartesian, in Å.", "method": "Each free sheet is relaxed in r²SCAN+rVV10 within its structure type, after a rough relaxation in PBEsol. Its band edges against the vacuum are HSE06's, with r²SCAN's shift by spin–orbit coupling. A slightly strained common cell, relaxed in r²SCAN+rVV10, adds the dipole that joining makes. It stands for a twisted or incommensurate stack, on which the spacing and binding depend. The sheets' mixing of states and screening of each other are left out, as are excitons, and an alloy is one ordered cell. All is in VASP, without spin polarisation.", "check_against_measurements": {"summary": "No barrier for electrons was scored against a measurement in this family. Five between dichalcogenides of Mo, W or Pt were missed by 0.07 eV on average (Baranowski 2017, Li 2021, Catanzaro 2023, Zhao 2024, Zhang 2025). The one that was found for another sheet, from MoS₂ into BN, is converted from two measurements for holes that disagree (Xing 2020, Huberich 2026), and the calculation is 1.3 eV under their mean. The barrier for holes failed its check, mostly through doubtful measurements that it missed by up to 2.8 eV, as from WSe₂ into SnS₂ (Zribi 2019). It was 0.4 to 0.5 eV too small into BN from three dichalcogenides (Ulstrup 2019, Sushko 2020, Magorrian 2022), and 0.4 too large from MoSe₂ into PbI₂ (Xiao 2020). From WS₂ into GaS it is 0.97 eV, against 0.58 for stoichiometric GaS and 0.92 for a sulphur-poor film (Lu 2021). The least change below is a guess from those misses. No binding energy was checked.", "properties": {"barrier for electrons": {"bar": "unchecked", "least_change_taken_as_resolved": "0.6 eV"}}, "failed": {"barrier for holes": "an error in a change of 1.12 eV, against a bar of 0.35 and 1.07 for predicting no change, mostly through three doubtful measurements among nine"}}, "caution": "Some of these results are doubtful; see the notes after them.", "first": {"name": "phosphorene", "formula": "P", "structure_type": "puckered, like black phosphorus", "edges_against_the_facing_vacuum_eV": {"r2SCAN": {"valence": -5.189, "conduction": -4.121}, "HSE06": {"valence": -5.442, "conduction": -3.887}, "HSE06_with_spin_orbit_shift": {"valence": -5.441, "conduction": -3.887}}, "edges_in_this_cell's_zone": ["0.09 Å⁻¹ from Γ", "Γ"], "gap_eV": 1.554, "least_direct_gap_eV": 1.555, "vacuum_rise_from_far_to_facing_side_eV": 0.0, "before_relaxing": {"symbols": ["P", "P", "P", "P"], "cell": [[3.2956, 0.0, 0.0], [0.0, 4.5368, 0.0], [0.0, 0.0, 16.0972]], "positions": [[0.0, 0.362944, 9.0972], [1.6478, 1.905456, 9.0972], [1.6478, 2.631344, 7.0], [0.0, -0.362944, 7.0]]}, "relaxed": {"symbols": ["P", "P", "P", "P"], "cell": [[3.280529, 0.0, 0.0], [0.0, 4.582374, 0.0], [0.0, 0.0, 16.082284]], "positions": [[0.0, 0.414175, 9.082284], [1.640265, 1.877012, 9.082284], [1.640265, 2.705361, 7.0], [0.0, 4.168199, 7.0]]}}, "second": {"name": "GaS", "formula": "GaS", "structure_type": "like GaSe, with pairs of bonded cations", "edges_against_the_facing_vacuum_eV": {"r2SCAN": {"valence": -6.477, "conduction": -3.628}, "HSE06": {"valence": -6.811, "conduction": -3.51}, "HSE06_with_spin_orbit_shift": {"valence": -6.807, "conduction": -3.509}}, "edges_in_this_cell's_zone": ["0.34 Å⁻¹ from Γ", "M"], "gap_eV": 3.297, "least_direct_gap_eV": 3.82, "vacuum_rise_from_far_to_facing_side_eV": 0.0, "before_relaxing": {"symbols": ["S", "Ga", "Ga", "S"], "cell": [[3.4958, 0.0, 0.0], [-1.7479, 3.027452, 0.0], [0.0, 0.0, 18.517846]], "positions": [[0.0, 2.018301, 7.0], [0.0, 0.0, 8.038923], [0.0, 0.0, 10.478923], [0.0, 2.018301, 11.517846]]}, "relaxed": {"symbols": ["S", "Ga", "Ga", "S"], "cell": [[3.574396, 0.0, 0.0], [-1.787198, 3.095518, 0.0], [0.0, 0.0, 18.595889]], "positions": [[-0.0, 2.063679, 7.0], [-0.0, 0.0, 8.078039], [-0.0, 0.0, 10.51785], [-0.0, 2.063679, 11.595889]]}}, "alignment": "type I, with both carriers lowest in phosphorene", "barriers_from_first_into_second_eV": {"electron": 0.319, "hole": 1.424}, "stack": {"principal_strains": [[0.0161, -0.0007], [0.0007, -0.0153]], "spacing_A": 3.511, "rigid_binding_meV_per_A2": 15.18, "rise_of_second_sheet_by_the_dipole_eV": -0.059, "before_relaxing": {"symbols": ["P", "P", "P", "P", "P", "P", "P", "P", "P", "P", "P", "P", "P", "P", "P", "P", "P", "P", "P", "P", "P", "P", "P", "P", "P", "P", "P", "P", "P", "P", "P", "P", "P", "P", "P", "P", "P", "P", "P", "P", "S", "Ga", "Ga", "S", "S", "Ga", "Ga", "S", "S", "Ga", "Ga", "S", "S", "Ga", "Ga", "S", "S", "Ga", "Ga", "S", "S", "Ga", "Ga", "S", "S", "Ga", "Ga", "S", "S", "Ga", "Ga", "S", "S", "Ga", "Ga", "S", "S", "Ga", "Ga", "S", "S", "Ga", "Ga", "S", "S", "Ga", "Ga", "S", "S", "Ga", "Ga", "S", "S", "Ga", "Ga", "S"], "cell": [[9.312002, 0.0, 0.0], [0.0, 16.391297, 0.0], [0.0, 0.0, 24.089173]], "positions": [[0.42083, 13.113038, 9.082284], [1.907171, 11.473908, 9.082284], [2.748829, 11.473908, 7.0], [4.235172, 13.113038, 7.0], [5.076831, 13.113038, 9.082284], [6.563172, 11.473908, 9.082284], [7.40483, 11.473908, 7.0], [8.891172, 13.113038, 7.0], [0.42083, 9.834778, 9.082284], [1.907171, 8.195648, 9.082284], [2.748829, 8.195648, 7.0], [4.235171, 9.834778, 7.0], [5.076831, 9.834778, 9.082284], [6.563172, 8.195648, 9.082284], [7.40483, 8.195648, 7.0], [8.891172, 9.834778, 7.0], [0.42083, 6.556519, 9.082284], [1.907171, 4.917389, 9.082284], [2.748829, 4.917389, 7.0], [4.235171, 6.556519, 7.0], [5.076831, 6.556519, 9.082284], [6.563172, 4.917389, 9.082284], [7.40483, 4.917389, 7.0], [8.891172, 6.556519, 7.0], [0.42083, 3.278259, 9.082284], [1.907171, 1.639129, 9.082284], [2.748829, 1.639129, 7.0], [4.235171, 3.278259, 7.0], [5.076831, 3.278259, 9.082284], [6.563172, 1.639129, 9.082284], [7.40483, 1.639129, 7.0], [8.891172, 3.278259, 7.0], [0.42083, 0.0, 9.082284], [1.907171, 14.752167, 9.082284], [2.74883, 14.752167, 7.0], [4.235171, 0.0, 7.0], [5.076831, 0.0, 9.082284], [6.563172, 14.752167, 9.082284], [7.40483, 14.752167, 7.0], [8.891172, 0.0, 7.0], [6.296287, 12.268338, 17.089173], [6.96143, 14.219683, 16.011134], [6.96143, 14.219683, 13.571323], [6.296287, 12.268338, 12.493284], [6.96143, 8.755917, 17.089173], [7.626573, 10.707262, 16.011134], [7.626573, 10.707262, 13.571323], [6.96143, 8.755917, 12.493284], [7.626573, 5.243496, 17.089173], [8.291716, 7.194842, 16.011134], [8.291716, 7.194842, 13.571323], [7.626573, 5.243496, 12.493284], [8.291716, 1.731076, 17.089173], [8.956859, 3.682421, 16.011134], [8.956859, 3.682421, 13.571323], [8.291716, 1.731076, 12.493284], [2.970572, 13.439145, 17.089173], [3.635715, 15.39049, 16.011134], [3.635715, 15.39049, 13.571323], [2.970572, 13.439145, 12.493284], [3.635715, 9.926724, 17.089173], [4.300858, 11.878069, 16.011134], [4.300858, 11.878069, 13.571323], [3.635715, 9.926724, 12.493284], [4.300858, 6.414303, 17.089173], [4.966001, 8.365649, 16.011134], [4.966001, 8.365649, 13.571323], [4.300858, 6.414303, 12.493284], [4.966001, 2.901883, 17.089173], [5.631144, 4.853228, 16.011134], [5.631144, 4.853228, 13.571323], [4.966001, 2.901883, 12.493284], [5.631144, 15.780759, 17.089173], [6.296287, 1.340807, 16.011134], [6.296287, 1.340807, 13.571323], [5.631144, 15.780759, 12.493284], [0.31, 11.097531, 17.089173], [0.975143, 13.048876, 16.011134], [0.975143, 13.048876, 13.571323], [0.31, 11.097531, 12.493284], [0.975143, 7.58511, 17.089173], [1.640286, 9.536456, 16.011134], [1.640286, 9.536456, 13.571323], [0.975143, 7.58511, 12.493284], [1.640286, 4.072689, 17.089173], [2.305429, 6.024035, 16.011134], [2.305429, 6.024035, 13.571323], [1.640286, 4.072689, 12.493284], [2.305429, 0.560269, 17.089173], [2.970572, 2.511614, 16.011134], [2.970572, 2.511614, 13.571323], [2.305429, 0.560269, 12.493284], [8.956859, 14.609952, 17.089173], [0.31, 0.17, 16.011134], [0.31, 0.17, 13.571323], [8.956859, 14.609952, 12.493284]]}, "relaxed": {"symbols": ["P", "P", "P", "P", "P", "P", "P", "P", "P", "P", "P", "P", "P", "P", "P", "P", "P", "P", "P", "P", "P", "P", "P", "P", "P", "P", "P", "P", "P", "P", "P", "P", "P", "P", "P", "P", "P", "P", "P", "P", "S", "Ga", "Ga", "S", "S", "Ga", "Ga", "S", "S", "Ga", "Ga", "S", "S", "Ga", "Ga", "S", "S", "Ga", "Ga", "S", "S", "Ga", "Ga", "S", "S", "Ga", "Ga", "S", "S", "Ga", "Ga", "S", "S", "Ga", "Ga", "S", "S", "Ga", "Ga", "S", "S", "Ga", "Ga", "S", "S", "Ga", "Ga", "S", "S", "Ga", "Ga", "S", "S", "Ga", "Ga", "S"], "cell": [[9.312002, 0.0, 0.0], [0.0, 16.391297, 0.0], [0.0, 0.0, 24.206224]], "positions": [[0.42931, 13.111822, 9.087048], [1.899153, 11.472197, 9.087696], [2.759192, 11.472544, 7.010749], [4.224915, 13.112507, 7.011121], [5.086095, 13.11125, 9.086942], [6.560127, 11.470226, 9.078972], [7.414971, 11.473337, 7.005581], [8.881263, 13.112529, 7.010043], [0.427765, 9.830359, 9.083965], [1.9024, 8.195244, 9.083303], [2.758722, 8.194268, 7.007411], [4.224022, 9.833287, 7.008763], [5.089887, 9.832361, 9.081385], [6.557715, 8.1913, 9.071918], [7.415921, 8.195646, 7.00168], [8.881719, 9.834069, 7.007527], [0.427347, 6.554119, 9.082985], [1.902809, 4.920601, 9.079685], [2.758527, 4.916899, 7.004573], [4.223827, 6.555012, 7.001656], [5.085765, 6.556991, 9.071442], [6.552019, 4.915879, 9.07549], [7.416247, 4.918119, 7.005385], [8.881901, 6.556638, 7.00725], [0.428483, 3.280519, 9.085016], [1.900664, 1.643655, 9.081949], [2.758886, 1.639558, 7.006156], [4.224664, 3.27816, 7.0], [5.079732, 3.280649, 9.070812], [6.550849, 1.640405, 9.085318], [7.415977, 1.639885, 7.011023], [8.881528, 3.279259, 7.009414], [0.429816, 0.002782, 9.087485], [1.89839, 14.753527, 9.087004], [2.759082, 14.751998, 7.010126], [4.225335, 0.000244, 7.005948], [5.079773, 0.001277, 9.079955], [6.55544, 14.751839, 9.086863], [7.414902, 14.752177, 7.010832], [8.881142, 0.000522, 7.011163], [6.299138, 12.272193, 17.206224], [6.958092, 14.213829, 16.115469], [6.9595, 14.214845, 13.682863], [6.298173, 12.274283, 12.595632], [6.965123, 8.759142, 17.203005], [7.621105, 10.707358, 16.117386], [7.621927, 10.709719, 13.683099], [6.965798, 8.76293, 12.59826], [7.63223, 5.24752, 17.20364], [8.286175, 7.192212, 16.114663], [8.288372, 7.189622, 13.681805], [7.633944, 5.248861, 12.591158], [8.295962, 1.733543, 17.204886], [8.950708, 3.677209, 16.115254], [8.948056, 3.677191, 13.680319], [8.297352, 1.7337, 12.586787], [2.976234, 13.442945, 17.2039], [3.630646, 15.386825, 16.114276], [3.630422, 15.383574, 13.679735], [2.975338, 13.44141, 12.586448], [3.639614, 9.929092, 17.204521], [4.295182, 11.873278, 16.115009], [4.290608, 11.875664, 13.678914], [3.637325, 9.929094, 12.588137], [4.306773, 6.416877, 17.202305], [4.960439, 8.364688, 16.113654], [4.958203, 8.36561, 13.680694], [4.304109, 6.415895, 12.596087], [4.970357, 2.905561, 17.204513], [5.629021, 4.847288, 16.114209], [5.627613, 4.84874, 13.680797], [4.972192, 2.90178, 12.597582], [5.636979, 15.783924, 17.202565], [6.292154, 1.34, 16.116082], [6.297376, 1.340802, 13.684187], [5.639874, 15.783634, 12.596787], [0.314387, 11.101543, 17.20534], [0.972861, 13.043684, 16.113609], [0.970309, 13.045526, 13.678612], [0.313651, 11.102848, 12.590545], [0.980918, 7.588419, 17.202498], [1.635078, 9.536832, 16.115935], [1.638157, 9.539018, 13.682909], [0.981268, 7.589894, 12.595683], [1.643617, 4.076352, 17.205505], [2.300602, 6.018241, 16.115655], [2.300593, 6.017902, 13.683443], [1.64217, 4.074238, 12.595522], [2.309378, 0.563112, 17.202997], [2.964584, 2.510144, 16.117494], [2.963722, 2.509052, 13.682467], [2.309776, 0.560242, 12.592862], [8.963034, 14.612911, 17.203528], [0.304446, 0.168541, 16.113104], [0.30278, 0.167675, 13.679556], [8.962356, 14.613913, 12.58877]]}}, "notes_on_the_results": {"warnings": ["One barrier is too near zero for this method to settle the type of alignment."]}, "run_times": ["r²SCAN+rVV10 relaxation of a free sheet in VASP, on 10×7 k-points (4 atoms): 327 s on 16 vCPUs (Intel Xeon).", "r²SCAN and HSE06 bands of a free sheet in VASP, on 14×10 k-points (4 atoms): 232 s on 16 vCPUs (AMD EPYC).", "r²SCAN bands of a free sheet with spin–orbit coupling in VASP, on 42×30 k-points (4 atoms): 852 s on 16 vCPUs (AMD EPYC).", "r²SCAN+rVV10 relaxation of a free sheet in VASP, on 9×9 k-points (4 atoms): 364 s on 16 vCPUs (AMD EPYC).", "r²SCAN and HSE06 bands of a free sheet in VASP, on 18×18 k-points (4 atoms): 616 s on 16 vCPUs (AMD EPYC).", "r²SCAN bands of a free sheet with spin–orbit coupling in VASP, on 36×36 k-points (4 atoms): 1,015 s on 16 vCPUs (AMD EPYC).", "r²SCAN+rVV10 search for the stack's spacing in VASP, on 3×2 k-points (96 atoms): 3,106 s on 60 vCPUs (AMD EPYC).", "r²SCAN+rVV10 relaxation of the stack in VASP, on 3×2 k-points (96 atoms): 2,210 s on 60 vCPUs (AMD EPYC).", "r²SCAN+rVV10 energy and dipole of the stack in VASP, on 3×2 k-points (96 atoms): 1,625 s on 60 vCPUs (Intel Xeon).", "r²SCAN+rVV10 energy and dipole of the stack's lower sheet in VASP, on 3×2 k-points (40 atoms): 291 s on 60 vCPUs (AMD EPYC).", "r²SCAN+rVV10 energy and dipole of the stack's upper sheet in VASP, on 3×2 k-points (56 atoms): 653 s on 60 vCPUs (Intel Xeon)."]}